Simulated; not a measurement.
{"formula": "Ti2W", "space_group": "P-3m1", "property": "relaxed structure and formation energy", "method": {"name": "r²SCAN", "program": "our DFT code", "known_error": "On alloys and other crystals with few anions or none in our tests, it missed measured formation enthalpies by 0.05 eV per atom and volumes by 1.5% on average. Its competing phases and elements may have used any of our builds. Put on one zero, their energies agreed within 0.13 meV per atom in nine of ten, but about one magnetic run in fifty ended in another state."}, "notes": ["A learned potential took the relaxation's first steps, and DFT finished it. No distortion of lower symmetry was looked for, except any that an order of spins or orbitals brings, so the crystal may be unstable against one.", "The values with spin–orbit coupling rest on a further run, with no atom moved and the spins started along c. All the others leave it out. In our tests on six compounds, our DFT code and VASP differed by 0.01 eV per atom on average in the coupling's effect on the formation energy.", "The hull is built from a list of measured and predicted phases of these elements, in the same method. Most of those were relaxed by a learned potential and then loosely by DFT, which in a few left the potential's cell as it was.", "In our tests the cohesive energies of 22 transition metals missed by 0.4 eV per atom on average, and a compound carries its elements' errors in proportion.", "The states at the Fermi level are averaged over about 0.1 eV.", "The formation energy is relative to ω-Ti (lower in r²SCAN than its usual form) and bcc W.", "Our list of phases has no other structure of this formula, so none was compared."], "caution": "Some of these results are doubtful; see the notes after them.", "structure": {"cell": {"a": 4.478, "c": 2.823}, "sites": [["Ti", "2d", "1/3", "2/3", 0.2995], ["W", "1a", 0, 0, 0]], "relaxed_in": "r²SCAN", "before_relaxation": {"source": "a calculated one from the Alexandria database", "space_group": "P-3m1", "cell": {"a": 4.501, "c": 2.808}, "sites": [["Ti", "2d", "1/3", "2/3", 0.2945], ["W", "1a", 0, 0, 0]]}}, "values": {"formation_energy_eV_per_atom": 0.01, "energy_above_hull_meV_per_atom": 46, "cohesive_energy_eV_per_atom": 5.77, "band_gap_eV": 0.0, "states_at_fermi_level_per_eV_per_atom": 1.02, "unenhanced_sommerfeld_coefficient_mJ_per_K2_per_mol_of_atoms": 2.41, "density_g_per_cm3": 9.47, "volume_Å3_per_atom": 16.34, "magnetic_order": "antiferromagnetic", "kind_of_order_is_decided_in_this_method": true, "net_moment_μB_per_formula_unit": 0.0, "formation_energy_with_spin_orbit_eV_per_atom": 0.021, "band_gap_with_spin_orbit_eV": 0.0, "states_at_fermi_level_with_spin_orbit_per_eV_per_atom": 1.03, "dimensions_of_bonding": 3, "is_polar": false, "nearest_neighbours_Å": {"Ti–W": 2.72}, "neighbours": {"Ti": "6 W (3 at 2.72 and 3 at 3.25 Å) and 8 Ti (5 at 2.82 and 3 at 3.09 Å)", "W": "12 Ti (6 at 2.72 and 6 at 3.25 Å) and 2 W at 2.82 Å"}, "lowest_mixture_of_other_formulas": [{"formula": "Ti", "share_of_atoms": 0.583}, {"formula": "TiW4", "space_group": "R-3m", "share_of_atoms": 0.417, "formation_energy_eV_per_atom": -0.085, "structure_is_from": "our own calculations"}], "energy_above_that_mixture_meV_per_atom": 46}, "notes_on_the_results": {"notes": ["The relaxed crystal is itself among the listed phases, one from Alexandria.", "DFT often gives a metal weak moments that the real one lacks, so this one's may not be real."]}, "run_times": {"relaxation_and_ground_state": ["The learned potential PET-MAD, first guess at the structure, which DFT may not use (3 atoms): 10 s on 4 vCPUs (AMD EPYC).", "Our DFT code, r²SCAN single point, 3 runs (spin-polarised): from 5 s (3 atoms, 200 k-points) to 37 s (6 atoms, 2,304 k-points) on 4 vCPUs (Intel Xeon), summing to 49 s.", "Our DFT code, r²SCAN relaxation, 4 runs: from 4 s (3 atoms, 975 k-points, 6 steps) to 48 s (6 atoms, 525 k-points, spin-polarised, 5 steps) on 4 vCPUs, summing to 89 s.", "Our DFT code, r²SCAN single point, 8 runs (light settings): from 10 s (3 atoms, 1,152 k-points) to 28 s (3 atoms, 1,050 k-points, spin-polarised) on 4 vCPUs (Intel Xeon), summing to 2.5 min.", "Our DFT code, r²SCAN single point (6 atoms, 576 k-points, spin-polarised, light settings): 6 s on 16 vCPUs (AMD EPYC).", "Our DFT code, r²SCAN single point with band energies (6 atoms, 2,304 k-points, bands at 231 k-points, spin-polarised): 38 s on 4 vCPUs (Intel Xeon 6975P-C).", "Our DFT code, r²SCAN single point with density of states (6 atoms, 240 k-points, 1,920-point k-mesh for the density of states, spin-polarised): 9 s on 4 vCPUs (AMD EPYC 9R45).", "Our DFT code, r²SCAN+SOC single point with density of states (6 atoms, 240 k-points, 1,920-point k-mesh for the density of states): 5.6 min on 4 vCPUs (Intel Xeon Platinum 8259CL).", "Together these used 47 vCPU-minutes."]}}